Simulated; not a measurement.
{"formula": "Ti7Sn3O20", "space_group": "Cmmm", "property": "band gap", "method": {"name": "HSE06, without phonons or spin–orbit coupling, but for the values that name the coupling", "program": "dft", "known_error": "In our tests on 25 oxides of early transition metals to which it gave 2 to 4 eV, HSE06 missed the measured gap, mostly an edge of absorption, by 0.4 eV on average, and was usually too wide."}, "notes": ["The change that spin–orbit coupling makes to the gap is from HSE06 made self-consistent with it."], "values": {"band_gap_eV": 3.3, "gap_type": "direct", "valence_top_at": "Γ", "conduction_bottom_at": "Γ", "least_direct_gap_eV": 3.3, "band_gap_with_spin_orbit_eV": 3.3, "least_direct_gap_with_spin_orbit_eV": 3.3}, "structure": {"cell": {"a": 6.573, "b": 6.572, "c": 15.153}, "sites": [["Ti", "2a", 0, 0, 0], ["Ti", "4k", 0, 0, 0.4005], ["Ti", "4l", 0, 0.5, 0.0971], ["Ti", "4l", 0, 0.5, 0.2982], ["Sn", "2c", 0.5, 0, 0.5], ["Sn", "4k", 0, 0, 0.2], ["O", "4g", 0.3055, 0, 0], ["O", "4j", 0, 0.1879, 0.5], ["O", "8n", 0, 0.1994, 0.0951], ["O", "8n", 0, 0.2005, 0.3036], ["O", "8o", 0.2998, 0, 0.3956], ["O", "8o", 0.312, 0, 0.1984]], "relaxed_in": "r²SCAN", "starting_structure": "a calculated one from the Materials Project"}, "ground_state": {"method": "r²SCAN", "program": "dft", "energy_above_hull_meV_per_atom": 37, "band_gap_eV": 2.11, "band_gap_with_spin_orbit_eV": 2.11, "magnetic_order": "none"}, "run_times": {"this_property": ["HSE06 single point with band energies (30 atoms, 36 k-points, bands at 4 k-points): 36 s on 16 vCPUs (AMD EPYC).", "HSE06 single point (30 atoms, 16 k-points): 16 s on 16 vCPUs (AMD EPYC).", "HSE06+SOC single point (30 atoms, 16 k-points): 2.2 min on 16 vCPUs (AMD EPYC).", "Together these used 49 vCPU-minutes."]}}